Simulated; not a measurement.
{"formula": "LaPdP", "space_group": "P6_3/mmc", "property": "surface energy and work function", "of": {"face": "(1 0 -1 2)", "termination": "PdP, with 2 La at 0.45 Å beneath it as cut"}, "method": {"name": "r²SCAN on a slab", "program": "dft", "known_error": "In our r²SCAN tests, work functions were 0.2 eV too low on average and up to 0.7 (37 faces of 16 crystals), and five elements' mean surface energies within 21% of measurement; compounds' are untested."}, "notes": ["Those differ slightly, which adds to the error of any difference between the runs, and can by itself fail a check.", "The surface stress is rough: in our test on one face of a metal, it went from 0.8 to 1.9 N/m with the mesh and the thickness.", "The cut breaks 12.9 La–P (3.18 Å), 12.9 La–Pd (3.18 Å), 4.3 La–La (4.00 Å) and 4.3 Pd–P (2.47 Å) bonds per nm², for the two new faces together.", "The slab is bare and stoichiometric. A learned potential (PET-OMat) chose its cut and starting positions, from which r²SCAN relaxed it. A reconstruction may have been missed, and no other thickness was tried."], "values": {"surface_energy_J_per_m2": 1.03, "work_function_eV": 3.01, "tensile_surface_stress_averaged_over_directions_N_per_m": 0.7, "outer_atoms_move_out_from_slab_middle_A": {"Pd": -0.13, "P": -0.24}}, "structure": {"cell": {"a": 4.277, "c": 8.005}, "sites": [["La", "2a", 0, 0, 0], ["Pd", "2c", "1/3", "2/3", 0.25], ["P", "2d", "1/3", "2/3", 0.75]], "relaxed_in": "r²SCAN", "starting_structure": "a calculated one from the Materials Project", "slab": {"atoms": 30, "thickness_A": 13.6, "surface_cell": {"a": 4.28, "b": 10.91, "gamma": 90.0}}}, "ground_state": {"method": "r²SCAN", "program": "dft", "energy_above_hull_meV_per_atom": 0, "magnetic_order": "none"}, "run_times": {"this_property": ["The learned potential PET-OMat, first guess at the structure, which DFT may not use (6 atoms): 8 s on 4 vCPUs (AMD EPYC).", "The learned potential PET-OMat, screening and relaxations of candidate slabs, 3 runs (at most 112 atoms): from 28 s (1 face) to 2.9 min (13 faces) on 16 vCPUs (AMD EPYC), summing to 4.0 min.", "r²SCAN relaxation in a fixed cell, 4 runs (cell with vacuum): from 34 s to 71 s (both of those: 24 atoms, 45 k-points, 5 steps) on 16 vCPUs (AMD EPYC), summing to 3.5 min.", "r²SCAN single point, 4 runs: from 29 s (12 atoms, 936 k-points) to 70 s (24 atoms, 91 k-points, cell with vacuum) on 16 vCPUs (AMD EPYC), summing to 2.7 min.", "r²SCAN single point, 2 runs (6 atoms): 86 s (1,638 k-points) and 95 s (1,560 k-points) on 4 vCPUs (AMD EPYC).", "r²SCAN single point (24 atoms, 104 k-points, cell with vacuum): 77 s on 16 vCPUs (AMD EPYC).", "Together these used 3.3 vCPU-hours.", "These runs were for 4 cuts of its faces together."]}}